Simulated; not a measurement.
{"formula": "Ti4C3N", "space_group": "R-3m", "property": "surface energy and work function", "of": {"face": "(0 1 -1 8)", "termination": "Ti4C3N, with Ti4C3N at 2.15 Å beneath it as cut"}, "method": {"name": "r²SCAN on a slab", "program": "dft", "known_error": "In our r²SCAN tests, work functions were 0.2 eV too low on average and up to 0.7 (37 faces of 16 crystals), and five elements' mean surface energies within 21% of measurement; compounds' are untested."}, "notes": ["The surface stress is rough: in our test on one face of a metal, it went from 0.8 to 1.9 N/m with the mesh and the thickness.", "The cut breaks 43.2 Ti–Ti (3.02 to 3.08 Å), 16.2 Ti–C (2.12 to 2.18 Å) and 5.4 Ti–N (2.17 Å) bonds per nm², for the two new faces together.", "The slab is bare and stoichiometric. A learned potential (PET-OMat) chose its cut and starting positions, from which r²SCAN relaxed it. A reconstruction may have been missed, and no other thickness was tried."], "structure": {"cell": {"a": 3.044, "c": 29.805}, "sites": [["Ti", "6c", 0, 0, 0.1241], ["Ti", "6c", 0, 0, 0.3746], ["C", "3a", 0, 0, 0], ["C", "6c", 0, 0, 0.2487], ["N", "3b", 0, 0, 0.5]], "relaxed_in": "r²SCAN", "starting_structure": "a calculated one from the Materials Project", "slab": {"atoms": 40, "thickness_A": 10.8, "surface_cell": {"a": 3.04, "b": 12.17, "gamma": 90.0}}}, "values": {"surface_energy_J_per_m2": 1.66, "work_function_eV": 3.88, "tensile_surface_stress_averaged_over_directions_N_per_m": 3.5, "outer_atoms_move_out_from_slab_middle_A": {"C": 0.03, "Ti": {"least": -0.18, "greatest": -0.05}, "N": -0.05}}, "ground_state": {"method": "r²SCAN", "program": "dft", "energy_above_hull_meV_per_atom": 6, "magnetic_order": "none"}, "run_times": {"this_property": ["The learned potential PET-OMat, first guess at the structure, which DFT may not use (8 atoms): 15 s on 4 vCPUs (Intel Xeon).", "The learned potential PET-OMat, screening and relaxations of candidate slabs, 3 runs (at most 112 atoms): from 27 s (1 face) to 2.4 min (13 faces) on 16 vCPUs, summing to 3.3 min.", "r²SCAN relaxation in a fixed cell (40 atoms, 36 k-points, cell with vacuum, 5 steps): 4 s on one H100 GPU.", "r²SCAN relaxation in a fixed cell, 3 runs (cell with vacuum, 5 steps): from 32 s (32 atoms, 84 k-points) to 85 s (64 atoms, 24 k-points) on 16 vCPUs (AMD EPYC), summing to 3.0 min.", "r²SCAN single point, 7 runs: from 28 s (40 atoms, 90 k-points, cell with vacuum) to 94 s (64 atoms, 54 k-points, cell with vacuum) on 16 vCPUs, summing to 5.9 min.", "Together these used 3.3 vCPU-hours and 4 s of an H100.", "These runs were for 4 cuts of its faces together."]}}